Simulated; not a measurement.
{"formula": "C26H26N2S4", "space_group": "P1", "property": "effective masses", "method": {"name": "r²SCAN+rVV10 without spin–orbit coupling or phonons, as the bare bands' conductivity masses, averaged over each edge's carriers at 300 K", "program": "The DFT code and BoltzTraP2 26.3.1", "known_error": "We have no test on crystals of molecules, whose masses depend strongly on the functional, and whose real carriers often hop as small polarons."}, "notes": ["A carrier's mass is the harmonic mean over directions.", "The distance to the next band is the least at one k-point, among the states within 0.1 eV of the edge.", "Values are capped at 50 mₑ. A heavier mass is only rough, and the interpolation's noise can make it far too light.", "Coordinates of k are in the reciprocal axes of the conventional cell."], "caution": "The crystal's structure or ground state is in some doubt; see the notes after the results.", "structure": {"cell": {"a": 5.881, "b": 6.525, "c": 15.537, "alpha": 88.49, "beta": 82.75, "gamma": 77.51}, "sites": [["C", "1a", 0, 0, 0], ["C", "1a", 0.0045, 0.7056, 0.2767], ["C", "1a", 0.0383, 0.4547, 0.1305], ["C", "1a", 0.2032, 0.6773, 0.2152], ["C", "1a", 0.2166, 0.6458, 0.7403], ["C", "1a", 0.2168, 0.9613, 0.4585], ["C", "1a", 0.2202, 0.5522, 0.1428], ["C", "1a", 0.2649, 0.4424, 0.7191], ["C", "1a", 0.2906, 0.5985, 0.4197], ["C", "1a", 0.3782, 0.6898, 0.8005], ["C", "1a", 0.4088, 0.8358, 0.5044], ["C", "1a", 0.4512, 0.6332, 0.4824], ["C", "1a", 0.4621, 0.324, 0.7648], ["C", "1a", 0.5488, 0.2207, 0.9822], ["C", "1a", 0.5867, 0.078, 0.0496], ["C", "1a", 0.7027, 0.4443, 0.8631], ["C", "1a", 0.7268, 0.635, 0.9134], ["C", "1a", 0.7366, 0.2592, 0.9246], ["C", "1a", 0.7469, 0.6561, 0.5866], ["C", "1a", 0.8128, 0.9694, 0.0596], ["C", "1a", 0.8219, 0.6098, 0.2635], ["C", "1a", 0.8382, 0.4851, 0.1907], ["C", "1a", 0.9017, 0.0744, 0.3279], ["C", "1a", 0.9263, 0.6156, 0.6355], ["C", "1a", 0.9619, 0.1443, 0.933], ["C", "1a", 0.9818, 0.8461, 0.3546], ["H", "1a", 0.0505, 0.3559, 0.0744], ["H", "1a", 0.0516, 1.0014, 0.5031], ["H", "1a", 0.1089, 0.1744, 0.8884], ["H", "1a", 0.1764, 0.913, 0.0067], ["H", "1a", 0.1468, 0.5292, 0.4524], ["H", "1a", 0.2554, 0.1083, 0.4312], ["H", "1a", 0.2893, 0.7919, 0.8548], ["H", "1a", 0.3451, 0.7528, 0.2253], ["H", "1a", 0.3763, 0.5301, 0.0958], ["H", "1a", 0.3773, 0.4951, 0.3653], ["H", "1a", 0.3739, 0.3088, 0.9743], ["H", "1a", 0.4302, 0.1771, 0.7949], ["H", "1a", 0.4393, 0.0534, 0.0953], ["H", "1a", 0.512, 0.7659, 0.7646], ["H", "1a", 0.5883, 0.669, 0.9682], ["H", "1a", 0.6261, 0.2826, 0.7196], ["H", "1a", 0.7212, 0.7752, 0.8732], ["H", "1a", 0.6661, 0.6347, 0.3108], ["H", "1a", 0.6963, 0.4091, 0.1814], ["H", "1a", 0.7402, 0.0926, 0.298], ["H", "1a", 0.8457, 0.4145, 0.8088], ["H", "1a", 0.8947, 0.6005, 0.9395], ["H", "1a", 0.8429, 0.8597, 0.1125], ["H", "1a", 0.8458, 0.8054, 0.4038], ["H", "1a", 0.8678, 0.1814, 0.3832], ["H", "1a", 1.0346, 0.1206, 0.2803], ["N", "1a", 0.2063, 0.8144, 0.3892], ["N", "1a", 0.4749, 0.4772, 0.8311], ["S", "1a", 0.1048, 0.3623, 0.6446], ["S", "1a", 0.5751, 0.9123, 0.5772], ["S", "1a", 0.6718, 0.4593, 0.5271], ["S", "1a", 0.9964, 0.8161, 0.6945]], "relaxed_in": "r²SCAN+rVV10", "starting_structure": "a measured one from the Crystallography Open Database"}, "values": {"electron_mass_mₑ": 1.4, "electron_masses_by_direction_mₑ": {"at 9° from the normal to the ac plane": 0.74, "at 9° from a": 1.3, "normal to the ab plane": "over 50"}, "electron_density_of_states_mass_mₑ": 1.9, "effective_density_of_conduction_states_at_300_K_per_cm3": 6.6e+19, "conduction_bottom_at": "Γ", "distance_to_the_next_conduction_band_eV": 0.97, "hole_mass_mₑ": 1.9, "hole_masses_by_direction_mₑ": {"at 11° from a": 0.78, "at 11° from the normal to the ac plane": 3.3, "normal to the ab plane": "over 50"}, "hole_density_of_states_mass_mₑ": 2.7, "effective_density_of_valence_states_at_300_K_per_cm3": 1.1e+20, "valence_top_at": "zone-boundary point k = (0, 0, 0.5)", "distance_to_the_next_valence_band_eV": 1.32}, "ground_state": {"method": "r²SCAN+rVV10", "program": "dft", "energy_above_hull_meV_per_atom": 204, "magnetic_order": "none"}, "notes_on_the_results": {"notes": ["The conduction band comes within 0.02 eV of its bottom at the zone-boundary point k = (0, 0, 0.5) too.", "Electrons, whose edge lies at Γ: 0.74 mₑ at 9° from the normal to the ac plane, 1.34 at 9° from a and 38000 normal to the ab plane, with a harmonic mean of 1.43. Their band comes within 0.02 eV of that edge at the zone-boundary point k = (0, 0, 0.5), where the gap counts as direct. Their density-of-states mass, with all bands and valleys, is 1.91 mₑ. At the edge's own wavevector, the next band lies 1.13 eV higher. Among the states within 0.1 eV of the edge, that vertical distance falls to about 0.97 eV.", "Holes, whose edge lies at the zone-boundary point k = (0, 0, 0.5): 0.78 mₑ at 11° from a, 3.32 at 11° from the normal to the ac plane and over 100000 normal to the ab plane, with a harmonic mean of 1.90. Their density-of-states mass, with all bands and valleys, is 2.68 mₑ. At the edge's own wavevector, the next band lies 1.43 eV lower. Among the states within 0.1 eV of the edge, that vertical distance falls to about 1.32 eV.", "The remaining notes are on the crystal's structure and ground state.", "In our tests on crystals of molecules, so narrow a gap in r²SCAN+rVV10 was typically 25 to 40% narrower than HSE06's, which may itself be too narrow."]}, "run_times": {"this_property": ["r²SCAN+rVV10 single point with band energies, 6 runs (58 atoms, 24 k-points): from 16 s (bands at 2 k-points) to 91 s (bands at 320 k-points) on 16 vCPUs, summing to 6.2 min.", "BoltzTraP2, band interpolation and Boltzmann transport (58 atoms, 2 bands, 489 irreducible k-points): 4 s on 4 vCPUs (AMD EPYC).", "Together these used 99 vCPU-minutes."]}}